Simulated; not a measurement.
{"material": "amorphous SiO₂/largely crystalline HfO₂ with an oxide layer of 50% B and 50% V", "family": "dipole layers between amorphous silica and largely crystalline hafnia", "design": {"dopant": "B", "codopant": "V", "share": 50}, "added_cations_1e14_per_cm2": {"B": 3.63, "V": 3.63}, "method": "Learned potentials made this structure. NEP89 quenched the two films, and PET-MAD relaxed them, and then, with every mass set to 25 u, melted the middle of the stack at 5000 K, held it at 3200 K for 4.5 ps, cooled it to 1400 K in 9 ps and then to 100 K, and relaxed it. r²SCAN at 500 eV (PAW, Γ point, dipole correction) then relaxed it for up to 12 steps, towards 0.12 eV/Å. Atoms tagged 0 stayed where the potentials put them, and those tagged 2 moved as one body. The undoped stacks' and crystalline oxides' values were calculated beforehand in the DFT code, with the same PAW files. A threshold shift is the vacuum step of a blank, which is the same stack with a layer of HfO₂, less this stack's.", "check_against_measurements": "This method missed its check: for six elements, differences between mean shifts were 0.32 V off, where 0.25 was allowed and predicting no change gives 0.44. That supports a large change's direction, and not its size. The other quantities are unchecked. No measured shift was compared for B. No measured shift was compared for V.", "limits": "There is no silicon channel, gate metal or fixed charge, and the layer was put at the interface by hand. The potentials have no explicit long-range electrostatics. PET-MAD's energies favour large dipoles more than r²SCAN's do, so it probably exaggerates differences between layers. The slab's free faces can set its gap. The melt's height is fixed by an assumed volume for each oxide, which the added thickness mostly repeats.", "note": "This is one small glass. Its step scatters from glass to glass by 0.6 to 1.2 V, depending on the layer, so only the mean of many is a prediction. A state's shares are as the DFT code divides it among the atoms, and another division would give other shares.", "zero_of_the_shifts": "The blank only adds HfO₂ to HfO₂, which should shift nothing, yet its vacuum step lies 0.26 ± 0.05 V from that of the stack with no layer, for an unknown cause. So the zero of these shifts is unsure by about that much, and those from the blank were mostly more negative than the measured ones. This layer's mean shift is negative from the blank and positive from the stack with no layer, so the calculation doesn't show which way it moves a threshold.", "threshold_shift_of_all_cells_V": {"mean": -0.164, "standard_error": 0.074, "cells": 119, "mean_from_the_stack_with_no_layer": 0.111}, "r2SCAN": {"vacuum_step_hafnia_less_silica_eV": -2.139, "slab_gap_eV": 1.69, "highest_filled_state_shares": {"O": 0.93, "Si": 0.0, "Hf": 0.04, "B": 0.01, "V": 0.01}, "lowest_empty_state_shares": {"O": 0.16, "Si": 0.0, "Hf": 0.03, "B": 0.0, "V": 0.81}, "threshold_shift_V": 0.532, "largest_force_left_eV_per_angstrom": 0.261, "dopants": {"B": {"effective_coordination_number": 2.98, "oxygen_bond_angstrom": 1.377, "share_of_its_oxygens_on_Si": 0.33, "share_of_its_oxygens_on_Hf": 0.58}, "V": {"effective_coordination_number": 3.86, "oxygen_bond_angstrom": 1.737, "share_of_its_oxygens_on_Si": 0.0, "share_of_its_oxygens_on_Hf": 0.73}}, "Si_O_Si_bridges": 46, "oxygens_on_one_Si": 4, "O_O_bonds": 0}, "structure_from_the_learned_potentials": {"cell_angstrom": [10.5, 10.5, 29.0], "elements": "O O O Si O Si O Si O O O Si Si O Si O Si O O Si O O O Si Si O O O Si Si O Si O Si O Si O Si O Si O O Si O Si O O O O Si O O O O O O O O O O Si O Si O Si O O O O O Si O Hf Hf O Hf O O O O O O Hf O Hf Hf O Hf O Hf O O O O O Hf Hf Hf O O Hf O Hf O O O O Hf Hf O O O Hf O O O Hf O O Hf O O O Hf O O O O O O Hf O Hf O O O Hf O O Hf O O Hf O O B O O O O O V V B B O B O O V O O O O V O O O", "tags": "111010011010001111101001000000111001010101100100101101010011110010001110222112122122121111221112111212121121212122121122212221212111212212121221111111111111111111111111", "positions_angstrom": [[2.612, 5.769, 9.84], [6.202, 2.876, 10.416], [4.739, 0.689, 9.845], [3.048, 6.274, 8.34], [5.714, 5.939, 9.849], [3.704, 4.766, 5.875], [3.866, 1.414, 7.385], [5.219, 1.754, 11.047], [2.15, 4.713, 15.755], [5.513, 8.206, 5.26], [6.822, 4.887, 12.044], [8.765, 9.824, 6.193], [5.03, 0.634, 8.202], [2.208, 0.648, 5.436], [1.975, 10.144, 11.589], [6.59, 9.851, 11.695], [5.663, 7.243, 8.88], [8.621, 8.242, 11.363], [8.473, 1.545, 9.709], [8.962, 6.721, 6.384], [1.988, 4.188, 11.962], [8.94, 5.704, 7.664], [10.147, 10.12, 5.348], [2.733, 5.574, 11.466], [7.987, 1.631, 8.179], [7.657, 6.452, 5.413], [0.04, 3.918, 8.821], [5.44, 9.821, 7.31], [5.764, 9.775, 5.703], [8.961, 4.293, 8.46], [4.034, 2.651, 11.638], [7.002, 8.42, 11.198], [0.473, 1.389, 8.529], [3.611, 1.467, 5.785], [2.461, 5.691, 5.272], [5.704, 5.887, 11.487], [8.666, 0.412, 7.382], [9.109, 1.714, 11.182], [1.766, 6.825, 7.519], [0.775, 10.347, 8.907], [6.324, 6.992, 7.457], [8.203, 4.44, 9.864], [2.463, 2.672, 11.48], [6.371, 1.542, 8.252], [6.106, 6.777, 5.852], [2.002, 10.2, 9.954], [8.414, 3.063, 7.53], [5.112, 5.533, 5.449], [10.019, 9.621, 9.64], [1.471, 6.856, 5.91], [6.526, 8.376, 9.637], [0.624, 9.308, 12.006], [4.819, 0.511, 5.108], [3.144, 1.868, 15.328], [8.879, 8.308, 6.789], [9.107, 0.289, 11.891], [3.632, 4.993, 7.495], [3.628, 3.132, 5.462], [3.151, 9.235, 12.199], [0.065, 2.353, 10.938], [9.711, 9.425, 11.232], [6.151, 7.336, 12.028], [1.202, 9.896, 5.855], [1.726, 8.403, 5.375], [7.376, 3.747, 11.078], [1.096, 9.805, 7.459], [4.09, 7.516, 8.538], [7.354, 10.024, 5.376], [8.287, 2.8, 12.018], [2.267, 2.741, 9.851], [0.722, 2.652, 9.47], [10.402, 6.494, 5.642], [4.081, 9.414, 23.458], [9.338, 9.409, 23.47], [5.228, 0.661, 23.892], [2.77, 9.507, 19.7], [1.656, 4.134, 20.211], [0.302, 2.409, 22.073], [8.518, 6.501, 15.484], [5.553, 5.913, 22.073], [5.224, 4.164, 23.887], [4.794, 8.809, 19.09], [4.077, 5.91, 23.457], [8.084, 2.409, 21.887], [5.682, 0.404, 18.444], [1.419, 0.661, 22.355], [6.913, 4.224, 20.159], [0.805, 9.354, 16.316], [9.286, 3.938, 15.923], [8.429, 6.004, 19.755], [0.304, 9.411, 22.075], [8.079, 5.912, 21.886], [1.708, 0.715, 20.24], [9.431, 2.633, 18.06], [1.814, 5.705, 18.171], [1.414, 7.66, 22.351], [5.861, 4.409, 18.411], [2.992, 2.252, 19.717], [4.878, 6.412, 19.189], [2.788, 0.666, 23.831], [4.509, 8.542, 15.551], [10.481, 7.655, 23.885], [3.017, 5.782, 19.813], [5.223, 7.661, 23.888], [6.823, 2.322, 18.265], [5.399, 10.229, 16.575], [8.042, 0.661, 23.848], [7.43, 9.692, 15.884], [4.078, 2.41, 23.46], [6.381, 8.059, 15.59], [2.827, 5.907, 21.868], [1.034, 0.757, 15.655], [1.415, 4.159, 22.353], [2.833, 9.422, 21.87], [1.905, 2.887, 17.94], [5.559, 9.414, 22.078], [8.29, 2.284, 19.817], [9.324, 7.743, 19.827], [2.784, 4.162, 23.826], [9.336, 2.406, 23.47], [0.299, 5.908, 22.07], [6.678, 7.682, 20.14], [8.039, 7.662, 23.843], [6.669, 4.162, 22.369], [10.481, 4.158, 23.887], [8.009, 1.37, 15.885], [2.831, 2.409, 21.869], [4.268, 5.403, 11.943], [2.785, 7.663, 23.82], [6.895, 0.639, 20.256], [8.416, 9.524, 19.791], [9.486, 4.191, 20.043], [9.333, 5.907, 23.469], [9.442, 0.673, 19.865], [8.038, 4.16, 23.843], [8.088, 9.419, 21.887], [0.35, 4.14, 18.567], [10.485, 0.658, 23.89], [2.173, 7.613, 20.222], [6.673, 0.662, 22.372], [4.178, 0.603, 19.848], [5.558, 2.411, 22.079], [6.668, 7.662, 22.37], [4.171, 3.985, 19.577], [1.167, 7.369, 15.82], [2.356, 0.691, 15.402], [5.824, 1.281, 12.491], [7.015, 4.106, 16.582], [6.901, 10.272, 14.032], [3.858, 7.763, 13.858], [2.306, 6.966, 12.194], [8.428, 5.44, 16.616], [2.214, 6.197, 16.468], [5.467, 7.66, 19.438], [6.472, 0.125, 12.817], [3.738, 6.994, 16.584], [3.101, 7.962, 12.764], [7.234, 5.942, 18.093], [9.688, 5.681, 17.931], [3.276, 2.902, 16.726], [4.101, 1.828, 17.801], [4.427, 4.117, 16.822], [2.876, 9.917, 15.379], [1.686, 9.425, 18.06], [8.243, 2.748, 16.7], [7.416, 9.807, 18.08], [9.377, 9.292, 16.206], [2.029, 1.195, 12.129]]}, "structure_after_r2SCAN": {"cell_angstrom": [10.5, 10.5, 29.0], "elements": "O O O Si O Si O Si O O O Si Si O Si O Si O O Si O O O Si Si O O O Si Si O Si O Si O Si O Si O Si O O Si O Si O O O O Si O O O O O O O O O O Si O Si O Si O O O O O Si O Hf Hf O Hf O O O O O O Hf O Hf Hf O Hf O Hf O O O O O Hf Hf Hf O O Hf O Hf O O O O Hf Hf O O O Hf O O O Hf O O Hf O O O Hf O O O O O O Hf O Hf O O O Hf O O Hf O O Hf O O B O O O O O V V B B O B O O V O O O O V O O O", "tags": "111010011010001111101001000000111001010101100100101101010011110010001110222112122122121111221112111212121121212122121122212221212111212212121221111111111111111111111111", "positions_angstrom": [[2.605, 5.751, 9.814], [6.409, 2.55, 10.585], [4.697, 0.651, 9.826], [3.048, 6.274, 8.34], [5.684, 5.954, 9.866], [3.704, 4.766, 5.875], [3.866, 1.414, 7.385], [5.148, 1.68, 11.052], [0.527, 4.437, 15.927], [5.513, 8.206, 5.26], [6.634, 4.755, 12.029], [8.765, 9.824, 6.193], [5.03, 0.634, 8.202], [2.208, 0.648, 5.436], [2.067, 10.217, 11.517], [6.623, 9.846, 11.79], [5.666, 7.255, 8.884], [8.687, 8.316, 11.367], [8.572, 1.587, 9.683], [8.962, 6.721, 6.384], [2.019, 4.213, 11.942], [8.94, 5.704, 7.664], [10.147, 10.12, 5.348], [2.662, 5.64, 11.432], [7.987, 1.631, 8.179], [7.657, 6.452, 5.413], [0.04, 3.918, 8.821], [5.44, 9.821, 7.31], [5.764, 9.775, 5.703], [8.961, 4.293, 8.46], [4.15, 2.895, 11.415], [7.06, 8.434, 11.22], [0.528, 1.427, 8.444], [3.611, 1.467, 5.785], [2.461, 5.691, 5.272], [5.67, 5.918, 11.5], [8.666, 0.412, 7.382], [9.171, 1.763, 11.173], [1.766, 6.825, 7.519], [0.796, 10.397, 8.878], [6.324, 6.992, 7.457], [8.125, 4.432, 9.839], [2.566, 2.761, 11.382], [6.371, 1.542, 8.252], [6.106, 6.777, 5.852], [2.043, 10.258, 9.894], [8.414, 3.063, 7.53], [5.112, 5.533, 5.449], [10.05, 9.707, 9.653], [1.471, 6.856, 5.91], [6.536, 8.377, 9.67], [0.67, 9.496, 12.015], [4.819, 0.511, 5.108], [1.578, 1.72, 15.392], [8.879, 8.308, 6.789], [9.088, 0.354, 11.909], [3.632, 4.993, 7.495], [3.628, 3.132, 5.462], [3.137, 9.136, 12.064], [0.18, 2.264, 10.908], [9.749, 9.526, 11.24], [6.312, 7.285, 12.058], [1.202, 9.896, 5.855], [1.726, 8.403, 5.375], [7.391, 3.706, 11.1], [1.096, 9.805, 7.459], [4.09, 7.516, 8.538], [7.354, 10.024, 5.376], [8.466, 2.927, 12.023], [2.303, 2.814, 9.768], [0.759, 2.655, 9.426], [10.402, 6.494, 5.642], [2.491, 9.34, 23.523], [7.748, 9.335, 23.535], [3.638, 0.587, 23.957], [1.237, 9.429, 19.784], [0.058, 4.072, 20.275], [-1.288, 2.335, 22.138], [6.936, 6.384, 15.487], [3.964, 5.839, 22.138], [3.634, 4.089, 23.952], [3.23, 8.724, 19.053], [2.487, 5.836, 23.522], [6.494, 2.335, 21.952], [4.101, 0.395, 18.496], [-0.171, 0.587, 22.42], [5.313, 4.151, 20.22], [-0.685, 9.174, 16.401], [7.68, 3.841, 15.933], [6.83, 5.933, 19.808], [-1.285, 9.336, 22.14], [6.489, 5.838, 21.951], [0.136, 0.614, 20.29], [7.79, 2.582, 18.111], [0.215, 5.641, 18.233], [-0.176, 7.585, 22.416], [4.261, 4.334, 18.467], [1.388, 2.162, 19.748], [3.282, 6.335, 19.253], [1.198, 0.591, 23.896], [3.066, 8.47, 15.863], [8.891, 7.581, 23.95], [1.417, 5.703, 19.878], [3.634, 7.587, 23.954], [5.199, 2.268, 18.329], [3.93, 10.256, 16.598], [6.452, 0.587, 23.914], [6.015, 9.556, 16.067], [2.489, 2.336, 23.525], [4.914, 7.943, 16.101], [1.237, 5.833, 21.933], [-0.51, 0.534, 15.619], [-0.175, 4.085, 22.418], [1.243, 9.348, 21.935], [0.261, 2.783, 18.016], [3.969, 9.34, 22.143], [6.685, 2.221, 19.882], [7.73, 7.664, 19.904], [1.194, 4.088, 23.891], [7.746, 2.332, 23.535], [-1.291, 5.834, 22.135], [5.076, 7.612, 20.196], [6.449, 7.587, 23.908], [5.079, 4.087, 22.434], [8.891, 4.084, 23.952], [6.414, 1.274, 15.954], [1.242, 2.334, 21.934], [4.177, 5.716, 12.008], [1.195, 7.589, 23.886], [5.314, 0.59, 20.334], [6.857, 9.472, 19.878], [7.894, 4.12, 20.112], [7.743, 5.833, 23.534], [7.864, 0.632, 19.966], [6.448, 4.086, 23.908], [6.498, 9.344, 21.952], [-1.252, 4.062, 18.626], [8.895, 0.584, 23.955], [0.606, 7.539, 20.293], [5.084, 0.588, 22.437], [2.626, 0.527, 19.945], [3.968, 2.337, 22.144], [5.079, 7.588, 22.435], [2.564, 3.912, 19.608], [-0.384, 7.175, 15.839], [0.832, 0.512, 15.456], [5.246, 0.987, 12.529], [5.413, 4.034, 16.622], [5.968, 9.832, 14.099], [2.952, 7.881, 14.038], [2.0, 6.978, 12.061], [6.826, 5.355, 16.654], [0.644, 6.013, 16.517], [3.888, 7.581, 19.464], [5.938, -0.142, 12.866], [2.164, 6.761, 16.623], [2.69, 7.985, 12.72], [5.644, 5.855, 18.145], [8.09, 5.593, 17.956], [1.627, 2.824, 16.74], [2.41, 1.715, 17.891], [2.86, 3.942, 16.845], [1.403, 9.763, 15.502], [0.238, 9.302, 18.102], [6.634, 2.684, 16.727], [5.858, 9.818, 18.206], [7.908, 9.121, 16.544], [2.274, 1.257, 12.038]]}, "run_times": ["melt and quench of 2 cells with the learned potential PET-MAD, 64 runs (168 atoms): 3,073 to 8,856 s each on 4 vCPUs (AMD EPYC, Intel Xeon).", "r²SCAN relaxation, 128 runs (168 atoms): 133 to 904 s each on 16 vCPUs (AMD EPYC, Intel Xeon).", "HSE06 single point, 4 runs (168 atoms): 426 to 1,150 s each on 16 vCPUs (AMD EPYC, Intel Xeon)."]}